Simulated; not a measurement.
{"formula": "Ca2Pt7GaP3", "space_group": "I-4m2", "property": "electric field gradients and quadrupole couplings", "method": {"name": "r²SCAN", "program": "dft", "known_error": "In our tests on 74 crystals, 83 quadrupole couplings of various elements lay typically 10% from the measured ones, and within 25% four times in five, though small ones can be far off."}, "notes": ["The gradients are for atoms at rest. Vzz is the tensor's principal value of largest size. A coupling is the size of eQVzz/h, for the isotope's tabulated quadrupole moment Q (Stone, IAEA, INDC(NDS)-0833, 2021). A site's number counts its element's sites in the structure's order.", "Spin–orbit coupling is left out, which can move the gradients at and beside Pt. In our tests it moved some heavy elements' by next to nothing, and Bi's in Bi₂Se₃ by over half."], "caution": "Some of these results are doubtful; see the notes after them.", "values": {"sites": {"Ca": {"Vzz_1e21_V_per_m2": -0.54, "asymmetry": 0.06, "isotope": "43Ca", "quadrupole_coupling_size_MHz": 0.533, "highest_NQR_line_MHz": 0.114}, "Pt1": {"Vzz_1e21_V_per_m2": null}, "Pt2": {"Vzz_1e21_V_per_m2": null}, "Pt3": {"Vzz_1e21_V_per_m2": null}, "Pt4": {"Vzz_1e21_V_per_m2": null}, "Ga": {"Vzz_1e21_V_per_m2": 0.49, "asymmetry": 0.0, "Vzz_axis": "along c", "isotope": "69Ga", "quadrupole_coupling_size_MHz": 2.04, "highest_NQR_line_MHz": 1.02}, "P1": {"Vzz_1e21_V_per_m2": 2.39, "asymmetry": 0.0}, "P2": {"Vzz_1e21_V_per_m2": -1.14, "asymmetry": 0.5}}}, "structure": {"cell": {"a": 4.009, "c": 27.098}, "sites": [["Ca", "4e", 0, 0, 0.3335], ["Pt", "2a", 0, 0, 0], ["Pt", "4e", 0, 0, 0.2065], ["Pt", "4f", 0, 0.5, 0.0724], ["Pt", "4f", 0, 0.5, 0.5745], ["Ga", "2b", 0, 0, 0.5], ["P", "2c", 0, 0.5, 0.25], ["P", "4e", 0, 0, 0.1224]], "relaxed_in": "r²SCAN", "starting_structure": "a calculated one, made by putting other elements into a structure from the Materials Project or the Crystallography Open Database and relaxing it with the learned potential PET-OMat"}, "ground_state": {"method": "r²SCAN", "program": "dft", "energy_above_hull_meV_per_atom": 0, "magnetic_order": "none"}, "notes_on_the_results": {"notes": ["In 10²¹ V/m², Vzz comes out as −11.4 (asymmetry 0.00) at Pt1, +47.2 (asymmetry 0.53) at Pt2, −5.82 (asymmetry 0.54) at Pt3 and −6.41 (asymmetry 0.08) at Pt4. That isn't given as a value, since it's what is left of large parts that cancel, on which our codes have disagreed.", "By Löwdin's projections, Ga's p orbital along the axis of Vzz holds 0.78 electrons, and the two across it 0.75 each on average. These counts move charge from anions to cations, so they compare only between sites with like neighbours, and to about 0.03 electron. In our tests an imbalance of under 0.2 electron followed the gradient poorly.", "At Ca, P1 and P2, a coarser mesh of k-points may change the gradient by up to a quarter, or by 0.04 × 10²¹ V/m² where it is small."]}, "run_times": {"this_property": ["r²SCAN single point with electric field gradients (13 atoms, 1,024 k-points): 22 s on 16 vCPUs (AMD EPYC).", "r²SCAN single point with electric field gradients (13 atoms, 400 k-points): 38 s on 4 vCPUs (AMD EPYC).", "r²SCAN single point (13 atoms, 400 k-points): 57 s on 4 vCPUs (AMD EPYC).", "Together these used 12 vCPU-minutes."]}}